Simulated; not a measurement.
{"formula": "W2NiB2", "space_group": "Immm", "property": "Seebeck coefficient against doping and temperature", "of": {"carriers": "electrons"}, "method": {"name": "Boltzmann equation at a constant relaxation time, on HSE06's bands with spin–orbit coupling, as our own script fitted them to its levels and r²SCAN's", "program": "The DFT code and BoltzTraP2 26.3.1", "known_error": "In our tests on five undoped semimetals at 300 K, it had the wrong sign in two, and missed the measured coefficients by 8 to 79 μV/K, while it gave another, Fe₂VAl, a false gap of about 1 eV. In later tests with the DFT code on ScAs and WSi₂, whose bands overlap by over 1 eV, it had the right signs, and missed their small coefficients by up to 7 μV/K. Our only test on a doped crystal whose bands overlap by over 0.1 eV in r²SCAN was Cu₃SbSe₄, which is really a semiconductor, and there it missed measured coefficients by up to 370 μV/K."}, "notes": ["BoltzTraP2 interpolated the bands from 663 k-points that symmetry leaves distinct, and misses further points near the edges by about 4 meV.", "Each mass is that of one parabolic band with as many electrons and the same conductivity or Seebeck coefficient. Those are of the electrons alone, and count the undoped crystal's own among them.", "The values without an axis are for grains of all orientations side by side.", "While one sign of carrier conducts, the coefficient depends on how the relaxation time changes with energy, and not on its length. The second set of values has scattering in proportion to the density of states, which in doped crystals missed measurements by more, nearly always falling short, and sometimes had the wrong sign. Among undoped semimetals it had the measured sign in CoSi, NbP, NbAs, TaAs and ScAs, but on r²SCAN's bands not in Fe₂VAl.", "Doping only moves the Fermi level in the static crystal's bands, which is crude at 10²¹ per cm³. Phonon drag and polarons are left out, and whether the crystal can be so doped or so heated isn't calculated."], "caution": "Some of these results are doubtful; see the notes after them.", "values": {"net_doping_per_cm3": [1e+18, 1e+19, 1e+20, 1e+21], "seebeck_coefficient_microvolt_per_K": {"300 K": [-6, -7, -18, -47], "600 K": [0, -1, -11, -61], "900 K": [9, 9, 1, -53]}, "seebeck_coefficient_with_scattering_by_density_of_states_microvolt_per_K": {"300 K": [3, 3, -1, -20], "600 K": [4, 4, 0, -22], "900 K": [4, 4, 2, -16]}, "seebeck_coefficient_by_axis_microvolt_per_K": {"a": {"300 K": [21, 20, 11, -37], "600 K": [38, 37, 29, -39], "900 K": [41, 40, 34, -25]}, "b": {"300 K": [-16, -17, -29, -47], "600 K": [-6, -7, -18, -58], "900 K": [18, 17, 9, -43]}, "c": {"300 K": [-35, -37, -47, -56], "600 K": [-47, -48, -57, -85], "900 K": [-44, -45, -52, -92]}}, "conductivity_over_relaxation_time_1e18_per_ohm_m_s": {"300 K": [40, 40, 40, 74], "600 K": [54, 54, 54, 75], "900 K": [72, 72, 72, 83]}, "conductivity_over_relaxation_time_by_axis_1e18_per_ohm_m_s": {"a": {"300 K": [48, 48, 47, 62], "600 K": [63, 63, 61, 67], "900 K": [80, 80, 79, 78]}, "b": {"300 K": [41, 41, 43, 86], "600 K": [57, 57, 58, 83], "900 K": [77, 77, 77, 88]}, "c": {"300 K": [30, 30, 32, 75], "600 K": [42, 42, 44, 76], "900 K": [58, 59, 60, 82]}}, "undoped_seebeck_coefficient_microvolt_per_K": {"300 K": -6, "600 K": 1, "900 K": 9}, "undoped_seebeck_coefficient_with_scattering_by_density_of_states_microvolt_per_K": {"300 K": 3, "600 K": 4, "900 K": 5}, "undoped_seebeck_coefficient_by_axis_microvolt_per_K": {"a": {"300 K": 21, "600 K": 38, "900 K": 41}, "b": {"300 K": -16, "600 K": -6, "900 K": 18}, "c": {"300 K": -35, "600 K": -47, "900 K": -44}}, "undoped_conductivity_over_relaxation_time_1e18_per_ohm_m_s": {"300 K": 40, "600 K": 54, "900 K": 72}, "undoped_conductivity_over_relaxation_time_by_axis_1e18_per_ohm_m_s": {"a": {"300 K": 48, "600 K": 63, "900 K": 80}, "b": {"300 K": 41, "600 K": 57, "900 K": 77}, "c": {"300 K": 30, "600 K": 42, "900 K": 58}}, "undoped_carriers_of_each_sign_per_cm3": {"300 K": 1.9e+20, "600 K": 3.3e+20, "900 K": 5.4e+20}, "fermi_level_above_the_conduction_band_bottom_eV": {"300 K": [0.1, 0.1, 0.11, 0.21], "600 K": [0.1, 0.1, 0.11, 0.2], "900 K": [0.1, 0.1, 0.11, 0.19]}, "conductivity_mass_in_electron_masses": {"300 K": [0.29, 0.29, 0.3, 0.39], "600 K": [0.36, 0.36, 0.37, 0.44], "900 K": [0.44, 0.45, 0.45, 0.51]}, "seebeck_mass_in_electron_masses": {"300 K": [1.6, 1.6, 1.7, 1.8], "600 K": [1.8, 1.8, 1.8, 1.8], "900 K": [1.8, 1.8, 1.8, 1.8]}, "highest_power_factor_over_relaxation_time_1e10_W_per_m_K2_s": {"300 K": 17, "600 K": 28, "900 K": 24}, "doping_at_that_power_factor_per_cm3": {"300 K": 9e+20, "600 K": 1e+21, "900 K": 1e+21}, "seebeck_coefficient_at_that_power_factor_microvolt_per_K": {"300 K": -49, "600 K": -61, "900 K": -53}, "overlap_of_these_bands_eV": 0.19}, "structure": {"cell": {"a": 3.19, "b": 4.543, "c": 7.061}, "sites": [["W", "4i", 0, 0, 0.2993], ["Ni", "2b", 0, 0.5, 0.5], ["B", "4g", 0, 0.296, 0]], "relaxed_in": "r²SCAN", "starting_structure": "a calculated one from the Materials Project"}, "ground_state": {"method": "r²SCAN", "program": "dft", "energy_above_hull_meV_per_atom": 0, "magnetic_order": "none"}, "notes_on_the_results": {"notes": ["The bands are r²SCAN's, corrected by a fit to HSE06's own levels at 98 k-points. Near the edges the fit misses a point that is left out of it by about 12 meV, on average.", "The bands have an overlap of 0.19 eV, against an overlap of 0.37 eV in r²SCAN with spin–orbit coupling. A narrow gap or an overlap can change much with the method, and these results with it.", "Within 0.3 eV of their bottom, the conduction bands have minima at a point near k = (0, 0, 0.76) (2 valleys), at a point near k = (0.15, 0.15, 0.68) (8 valleys, 0.03 eV higher), at a point near k = (0, 0.19, 0.86) (4 valleys, 0.09 eV higher) and at a point near k = (0.12, 0, 0.9) (4 valleys, 0.19 eV higher). Here k is in the reciprocal axes of the conventional cell. Valleys with a barrier of under 15 meV between them count as one.", "If the real crystal has a gap, even HSE06 may leave it too narrow or closed, since the structure was relaxed without one, which can move the bonds that set it.", "The undoped crystal's own electrons and holes change the coefficient by 10 μV/K or more up to 10²⁰ per cm³ at 300 K, up to 10²¹ at 600 K and up to 10²¹ at 900 K, and the second set's often at heavier doping and lower temperature too. Those values, of which some even have their sign reversed, hang on the overlap, and on giving electrons and holes the same relaxation time.", "The undoped values hang on the overlap, and the coefficient above all on the assumption that electrons and holes have the same relaxation time. At 300 K the two sets disagree even in its sign, so the bands alone don't settle it.", "The highest power factor is sought among the dopings of 10¹⁷ to 10²¹ per cm³ that give the coefficient the carriers' own sign, and leave the Fermi level within 0.5 eV of the overlap. At 600 and 900 K it is still rising at one of those limits. At 300, 600 and 900 K its coefficient is under 100 μV/K in size, so the carriers' own conduction of heat would leave a poor thermoelectric.", "The remaining notes are on the crystal's structure and ground state.", "Spin–orbit coupling takes the ground state's density of states at the Fermi level from 0.29 to 0.21 per eV per atom."]}, "run_times": {"this_property": ["r²SCAN+SOC single point with band energies, 8 runs (5 atoms, 1,080 k-points): from 11 s (bands at 30 k-points) to 14 s (bands at 151 k-points) on 16 vCPUs (AMD EPYC), summing to 1.7 min.", "Gaussian-process model of a hybrid's correction to the bands, 4 runs: 2 s each on 4 vCPUs (AMD EPYC), summing to 8 s.", "HSE06+SOC single point with band energies, 3 runs (5 atoms, 135 k-points, light settings): from 44 s (bands at 20 k-points) to 46 s (bands at 28 k-points) on 16 vCPUs (AMD EPYC), summing to 2.2 min.", "BoltzTraP2, band interpolation and Boltzmann transport (5 atoms, 5 bands, 663 irreducible k-points): 15 s on 4 vCPUs (AMD EPYC).", "BoltzTraP2, band interpolation and search for valleys (5 atoms, 5 bands, 663 irreducible k-points): 11 s on 4 vCPUs (AMD EPYC).", "Together these used 65 vCPU-minutes."]}}